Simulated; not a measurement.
{"formula": "Tl2NpGeS4", "space_group": "P2/m", "property": "magnetic ground state among collinear orders", "method": {"name": "r²SCAN+rVV10", "program": "dft", "known_error": "On compounds of Ce, Yb and the actinides in our tests, it told rightly whether a magnet has a net moment or is an antiferromagnet in 29 of 41, and gave moments to 30 of 43 that have no magnetic order."}, "notes": ["The moments are spins alone, and a site's is that within a sphere whose radius is about 0.4 of its atom's shortest bond.", "A label such as S1 counts that element's sites, in the structure's order.", "The values with spin–orbit coupling rest on a further run, with no atom moved and the spins started along c. All the others leave it out. A small change in an actinide's spin doesn't show that the coupling matters little.", "A partly filled 5f shell has several states in r²SCAN, and a calculation can end in one that is up to 0.1 eV per atom above the lowest, with another gap and another ranking of the magnetic orders.", "The moments on neptunium are the spins alone, without the orbital moment, which opposes the spin and is usually as large or larger. The real moments on neptunium, and their order, may be quite different, or they may vanish.", "r²SCAN puts the filled 5f levels of neptunium too high and the empty ones too low, so the real gap may be much wider than r²SCAN's."], "caution": "Some of these results are doubtful; see the notes after them.", "values": {"magnetic_order": "antiferromagnetic", "kind_of_order_is_decided_in_this_method": true, "net_moment_μB_per_formula_unit": 0.0, "site_moments_μB": {"Np": [2.95, -2.95], "S1": [0.05, -0.05], "S2": [0.05, -0.05]}, "with_spin_orbit": {"sizes_of_spin_moments_μB": {"Np": 2.79}}, "without_it_on_the_same_k_points": {"sizes_of_spin_moments_μB": {"Np": 2.95}}, "list_of_orders": [{"order": "the ground state's order (spins opposed in none of the Np–Np pairs at 4.00 Å, all at 6.90 Å and none at 7.64 Å)", "energy_meV_per_magnetic_atom": -3.3}, {"order": "spins opposed in none of the Np–Np pairs at 4.00 Å, all at 6.90 Å and all at 7.64 Å", "energy_meV_per_magnetic_atom": -2.5}, {"order": "spins opposed in none of the Np–Np pairs at 4.00 Å, none at 6.90 Å and all at 7.64 Å", "energy_meV_per_magnetic_atom": -2.2}, {"order": "parallel spins", "energy_meV_per_magnetic_atom": 0}, {"order": "spins opposed in all of the Np–Np pairs at 4.00 Å, all at 6.90 Å and none at 7.64 Å", "energy_meV_per_magnetic_atom": 4.7}]}, "structure": {"cell": {"a": 6.899, "b": 3.996, "c": 7.637, "beta": 106.96}, "sites": [["Tl", "1a", 0, 0, 0], ["Tl", "1e", 0.5, 0.5, 0], ["Np", "1f", 0, 0.5, 0.5], ["Ge", "1g", 0.5, 0, 0.5], ["S", "2m", 0.2321, 0, 0.6973], ["S", "2n", 0.2622, 0.5, 0.3059]], "relaxed_in": "r²SCAN+rVV10", "starting_structure": "a calculated one from the Alexandria database"}, "ground_state": {"method": "r²SCAN+rVV10", "program": "dft", "energy_above_hull_meV_per_atom": 78}, "notes_on_the_results": {"notes": ["By their coarse meshes of k-points, the list's energies can be several meV off.", "Spins are parallel out to 4.00 Å, and opposed in all of the Np–Np pairs at 6.90 Å and in none at 7.64 Å. The spins form alternating (100) layers, 6.6 Å apart.", "This is the lowest state found from nine collinear starts. The list's distances and energies, per Np, are from rougher runs with fewer k-points, on the structure relaxed from parallel spins. With the full k-points, and relaxed only where that promised a gain, this state lies 3.3 meV per Np below parallel spins. Relaxing this order promised next to no gain, so its structure is the one to which the parallel start relaxed. The list leaves out further states, from +6.0 up."]}}